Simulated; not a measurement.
{"formula": "AgZnF6", "space_group": "P-31c", "property": "refractive index and optical absorption", "method": {"name": "r²SCAN by independent particles, moved to HSE06's gap, without excitons, local fields, phonons or spin–orbit coupling", "program": "dft", "known_error": "We have no test on magnets, and in our tests on 54 other crystals with direct gaps over 1.2 eV, it missed the refractive index measured below the gap by 3% on average."}, "notes": ["The onsets share the error of HSE06's gap. We have no test on such magnets, and in our tests on 44 magnetic insulators of 3d metals HSE06 missed the measured gap by 0.7 eV on average.", "The remaining notes are on the crystal's structure and ground state.", "r²SCAN can choose the wrong magnetic order, or give one to a crystal that really has none."], "caution": "Some of these results are doubtful; see the notes after them.", "values": {"refractive_index_at_long_wavelengths": 2.47, "electronic_permittivity": 6.1, "refractive_index_at_589_nm": 2.77, "refractive_index_at_589_nm_by_polarisation": {"across c": 2.69, "along c": 2.93}, "birefringence_at_long_wavelengths": 0.233, "birefringence_at_589_nm": 1.299, "abbe_number": null, "onset_of_direct_absorption_at_1_per_μm_eV": 1.67, "onset_above_band_gap_eV": 0.11, "onset_of_direct_absorption_at_10_per_μm_eV": 1.76, "direct_absorption_at_589_nm_per_μm": 17, "efficiency_of_an_ideal_solar_cell_0.5_μm_thick_by_direct_absorption_percent": 27.1}, "structure": {"cell": {"a": 4.95, "c": 9.388}, "sites": [["Ag", "2b", 0, 0, 0], ["Zn", "2c", "1/3", "2/3", 0.25], ["F", "12i", 0.0171, 0.3345, 0.1249]], "relaxed_in": "r²SCAN", "starting_structure": "a calculated one from the Alexandria database"}, "ground_state": {"method": "r²SCAN", "program": "dft", "energy_above_hull_meV_per_atom": 7, "magnetic_order": "antiferromagnetic"}, "notes_on_the_results": {"notes": ["Every transition is moved up by 1.20 eV, which makes the least direct gap 1.67 eV, as in HSE06. The band gap in HSE06 is 1.56 eV, and without phonons nothing is absorbed between the two.", "The transition across r²SCAN's least direct gap is forbidden or nearly so: its Kane energy 2|p|²/m is under 0.01 eV. No transition at that point up to 3.0 eV higher has a mean Kane energy of 1 eV. But absorption is strong just above that gap, so the transition across the least direct gap doesn't describe the edge.", "The polarisations' onsets lie close together: their spread, from where one reaches 1 per μm to where all do, is 0.02 eV.", "Up to 9 eV, the mean ε₂, smoothed by 0.1 eV, has peaks of 6.0 at 1.9 eV, 9.1 at 3.0 eV, 4.6 at 4.6 eV and 1.4 at 6.2 eV.", "Light of 589 nm lies above the direct gap, so the index there is the real part of a complex one, which we haven't tested and which can change fast with the wavelength. The mean index doesn't rise from 656 nm to 486, where it is 3.06 and 2.74, so it has no Abbe number.", "Sunlight (AM1.5G) offers 26.9 mA/cm² above the band gap of 1.56 eV, of which a film 500 nm thick on a mirror, with no reflection at its front, absorbs 23.4 by direct transitions. With only the radiative loss of a perfect absorber with that gap, a film's efficiency would be 27.1%. That is as uncertain as the absorption near the edge.", "The shift exceeds the gap that it corrects, so the strength of the absorption near the edge is uncertain. Where that absorption is strong, the index is uncertain too, even at long wavelengths. In a magnet one shift for all transitions is crude, and those within an ion's own shell, which colour many such crystals, are missing. Its magnetic order, with its orbitals, has less symmetry than the given structure, and so adds to any difference between polarisations. Domains, or warmth, would average that part out.", "The order of its spins splits polarisations that the given structure makes alike, so the spread of the onsets is unsure, and the birefringence may owe something to that order.", "The remaining notes are on the crystal's structure and ground state.", "In its magnetic order, a distortion strains the crystal by up to 1.2% and shifts atoms by up to 0.09 Å, which is averaged out in the structure that is given.", "Without a U, the gap in r²SCAN of a compound with moments on an open d shell can be several times too narrow."]}, "run_times": {"this_property": ["HSE06 single point with band energies (32 atoms, 20 k-points, bands at 9 k-points, spin-polarised): 82 s on 16 vCPUs (AMD EPYC).", "r²SCAN single point with independent-particle optics (32 atoms, 96 k-points, 235 bands, k·p interpolation between the k-points, spin-polarised): 1.9 min on 16 vCPUs (AMD EPYC).", "r²SCAN single point with independent-particle optics (32 atoms, 96 k-points, 1 k-point for the optics, 37 empty bands, spin-polarised): 45 s on 16 vCPUs (AMD EPYC).", "Together these used 64 vCPU-minutes."]}}